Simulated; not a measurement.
{"formula": "MnGe2Br6", "space_group": "C2/m", "property": "relaxed structure and formation energy", "method": {"name": "r²SCAN+U+rVV10 (U = 1.7 eV on Mn)", "program": "dft", "known_error": "On oxides and halides with a U in our tests, it missed measured formation enthalpies by 0.03 eV per atom and volumes by 2% on average. Its competing phases and elements may have used any of our builds. Put on one zero, their energies agreed within 0.13 meV per atom in nine of ten, but about one magnetic run in fifty ended in another state."}, "notes": ["A learned potential took the relaxation's first steps, and DFT finished it. No distortion of lower symmetry was looked for, except any that an order of spins or orbitals brings, so the crystal may be unstable against one.", "The hull is built from a list of measured and predicted phases of these elements, in the same method. Most of those were relaxed by a learned potential and then loosely by DFT, which in a few left the potential's cell as it was.", "The energies of the metals with a U, and of O₂, F₂ and Cl₂, each have a shift that is fitted to measured formation enthalpies.", "A label such as Br1 counts that element's sites, in the structure's order.", "Our list of phases has no other structure of this formula, so none was compared.", "Its gap is called direct or indirect in the zone of the magnetic cell, which is twice as large as the crystal's primitive cell and folds its bands.", "In our tests on five chlorides and bromides, the gap in r²SCAN with a U was up to 1.5 eV too narrow.", "r²SCAN+U+rVV10 can choose the wrong magnetic order, or give one to a crystal that really has none."], "caution": "Some of these results are doubtful; see the notes after them.", "structure": {"cell": {"a": 14.374, "b": 3.943, "c": 9.301, "beta": 103.81}, "sites": [["Mn", "2a", 0, 0, 0], ["Ge", "4i", 0.3335, 0, 0.6691], ["Br", "4i", 0.0229, 0, 0.2948], ["Br", "4i", 0.3063, 0, 0.3532], ["Br", "4i", 0.3663, 0, 0.9737]], "relaxed_in": "r²SCAN+U+rVV10 (U = 1.7 eV on Mn)", "before_relaxation": {"source": "a calculated one from the Alexandria database", "space_group": "C2/m", "cell": {"a": 15.64, "b": 4.007, "c": 9.705, "beta": 107.44}, "sites": [["Mn", "2a", 0, 0, 0], ["Ge", "4i", 0.3341, 0, 0.6722], ["Br", "4i", 0.0296, 0, 0.284], ["Br", "4i", 0.2956, 0, 0.3558], ["Br", "4i", 0.3758, 0, 0.9695]]}}, "values": {"formation_energy_eV_per_atom": -0.783, "energy_above_hull_meV_per_atom": 12, "band_gap_eV": 2.69, "gap_is_direct": false, "least_direct_gap_eV": 2.81, "density_g_per_cm3": 4.41, "volume_Å3_per_atom": 28.44, "magnetic_order": "antiferromagnetic", "kind_of_order_is_decided_in_this_method": false, "net_moment_μB_per_formula_unit": 0.0, "dimensions_of_bonding": 2, "is_polar": false, "nearest_neighbours_Å": {"Mn–Br": 2.68, "Ge–Br": 2.76}, "neighbours": {"Mn": "6 Br (2 at 2.68 and 4 at 2.72 Å) [MnBr₆ octahedron]", "Ge": "6 Br at 2.76 to 2.87 Å [GeBr₆ octahedron]", "Br1": "1 Mn at 2.68 Å and 2 Ge at 2.82 Å", "Br2": "3 Ge (2 at 2.79 and 1 at 2.87 Å)", "Br3": "2 Mn at 2.72 Å and 1 Ge at 2.76 Å"}, "shortest_distances_of_other_pairs_Å": {"Mn–Mn": 3.94, "Ge–Ge": 3.94, "Mn–Ge": 3.95}, "lowest_mixture_of_other_formulas": [{"formula": "GeBr2", "space_group": "P2_1/c", "share_of_atoms": 0.667, "formation_energy_eV_per_atom": -0.563, "structure_is_from": "the Materials Project"}, {"formula": "MnBr2", "space_group": "P-3m1", "share_of_atoms": 0.333, "formation_energy_eV_per_atom": -1.259, "structure_is_from": "the Materials Project"}], "energy_above_that_mixture_meV_per_atom": 12}, "notes_on_the_results": {"notes": ["Through its 6 Br, Mn shares edges with 2 Mn and 4 Ge. Through its 6 Br, Ge shares edges with 2 Mn and 4 Ge.", "The strongest bonds, judged by their lengths, form layers, and the shortest contact between those is Br–Br at 3.83 Å.", "The formation energy is relative to Mn's fitted energy, diamond Ge and solid Br₂.", "The magnetic order is undecided, since the lowest states are too close to rank with confidence.", "Occupations of the d shells' natural orbitals, out of 1 for each spin, with U = 1.7 eV on Mn: Mn, majority 1.00 × 5 and minority 0.10, 0.09, 0.03, 0.02 × 2."]}, "run_times": {"relaxation_and_ground_state": ["The learned potential PET-OMat, first guess at the structure, which DFT may not use (9 atoms): 11 s on 4 vCPUs (AMD EPYC).", "r²SCAN+U+rVV10 single point, 8 runs (spin-polarised): from 9 s (9 atoms, 30 k-points, light settings) to 19 s (18 atoms, 15 k-points, light settings) on 4 vCPUs, summing to 1.8 min.", "r²SCAN+U+rVV10 single point, 9 runs (spin-polarised, light settings): from 4 s (9 atoms, 80 k-points) to 15 s (18 atoms, 40 k-points) on 16 vCPUs, summing to 65 s.", "r²SCAN+U+rVV10 relaxation, 5 runs (spin-polarised): from 6 s (9 atoms, 36 k-points, 2 steps) to 15 s (9 atoms, 36 k-points, 11 steps) on 16 vCPUs, summing to 59 s.", "r²SCAN+U+rVV10 single point with band energies, 2 runs (18 atoms, 75 k-points, spin-polarised): 19 s (bands at 22 k-points) and 29 s (bands at 75 k-points) on 16 vCPUs.", "Together these used 54 vCPU-minutes."]}}